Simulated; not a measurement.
{"formula": "FeNb2O6", "space_group": "Pbcn", "property": "shifts of the vibrations at Γ with pressure", "method": {"name": "harmonic modes at Γ, from force constants by displacements in r²SCAN+U, in cells with 2% less and more volume, with the shape and atoms relaxed, in the same magnetic order", "program": "The DFT code, with our own scripts for the modes and their slopes", "known_error": "We haven't tested a magnet's slopes against measurement, but in 14 insulators without moments, half of 62 measured slopes, all under 10 cm⁻¹ per GPa, were met within 0.4."}, "notes": ["A Grüneisen parameter is −d ln ν/d ln V, and a slope is that times the frequency over the bulk modulus, both at zero pressure and 0 K.", "A line whose frequency is imaginary or zero is given no shift.", "In our tests, two codes' Grüneisen parameters differed by up to 0.15 for lines above 170 cm⁻¹, and mostly by up to 0.4 for those from 90 to 150, and none under 90 was compared. For a line near 90 cm⁻¹ that pressure softens fast, they were −5.9 and −4.4.", "Polar modes are taken at their transverse frequencies.", "A negative frequency is an imaginary one.", "The remaining notes are on the crystal's structure and ground state.", "In our tests on oxides, the gap in r²SCAN with a U missed measured ones by 0.5 eV on average, and was about as often too wide as too narrow.", "r²SCAN+U can choose the wrong magnetic order, or give one to a crystal that really has none."], "caution": "Some of these results are doubtful; see the notes after them.", "values": {"highest_mode_slope_cm-1_per_GPa": null, "highest_mode_gruneisen_parameter": null, "least_gruneisen_parameter_of_modes_from_50_cm-1": null, "modes": [{"frequency_cm-1": -763, "symmetry": "B3u", "allowed_in": "infrared", "gruneisen_parameter": null, "slope_cm-1_per_GPa": null, "kinetic_energy_and_motion": "O 92%; stretches Nb–O"}, {"frequency_cm-1": -710, "symmetry": "B1u", "allowed_in": "infrared", "gruneisen_parameter": null, "slope_cm-1_per_GPa": null, "kinetic_energy_and_motion": "O 94%; stretches Nb–O"}, {"frequency_cm-1": -103, "symmetry": "B3g", "allowed_in": "Raman", "gruneisen_parameter": null, "slope_cm-1_per_GPa": null, "kinetic_energy_and_motion": "O 57%, Nb 31%"}, {"frequency_cm-1": -92, "symmetry": "B1g", "allowed_in": "Raman", "gruneisen_parameter": null, "slope_cm-1_per_GPa": null, "kinetic_energy_and_motion": "O 50%, Fe 25%, Nb 24%"}, {"frequency_cm-1": 74, "symmetry": "Ag", "allowed_in": "Raman", "gruneisen_parameter": null, "slope_cm-1_per_GPa": null, "kinetic_energy_and_motion": "Nb 73%, O 26%"}, {"frequency_cm-1": 86, "symmetry": "Au", "allowed_in": "neither Raman nor infrared", "gruneisen_parameter": null, "slope_cm-1_per_GPa": null, "kinetic_energy_and_motion": "Nb 45%, Fe 33%, O 22%"}, {"frequency_cm-1": 107, "symmetry": "B3u", "allowed_in": "infrared", "gruneisen_parameter": null, "slope_cm-1_per_GPa": null, "kinetic_energy_and_motion": "Fe 40%, Nb 36%, O 24%"}, {"frequency_cm-1": 124, "symmetry": "B3g", "allowed_in": "Raman", "gruneisen_parameter": null, "slope_cm-1_per_GPa": null, "kinetic_energy_and_motion": "Nb 77%"}, {"frequency_cm-1": 126, "symmetry": "B2g", "allowed_in": "Raman", "gruneisen_parameter": null, "slope_cm-1_per_GPa": null, "kinetic_energy_and_motion": "Nb 71%, O 29%"}, {"frequency_cm-1": 130, "symmetry": "B2u", "allowed_in": "infrared", "gruneisen_parameter": null, "slope_cm-1_per_GPa": null, "kinetic_energy_and_motion": "Nb 79%, Fe 17%"}, {"frequency_cm-1": 131, "symmetry": "B2g", "allowed_in": "Raman", "gruneisen_parameter": null, "slope_cm-1_per_GPa": null, "kinetic_energy_and_motion": "Nb 48%, Fe 34%, O 18%"}, {"frequency_cm-1": 140, "symmetry": "Ag", "allowed_in": "Raman", "gruneisen_parameter": null, "slope_cm-1_per_GPa": null, "kinetic_energy_and_motion": "Nb 43%, Fe 42%"}, {"frequency_cm-1": 147, "symmetry": "B3g", "allowed_in": "Raman", "gruneisen_parameter": null, "slope_cm-1_per_GPa": null, "kinetic_energy_and_motion": "Fe 59%, Nb 29%"}, {"frequency_cm-1": 155, "symmetry": "B1u", "allowed_in": "infrared", "gruneisen_parameter": null, "slope_cm-1_per_GPa": null, "kinetic_energy_and_motion": "Nb 57%, Fe 30%"}, {"frequency_cm-1": 158, "symmetry": "B1g", "allowed_in": "Raman", "gruneisen_parameter": null, "slope_cm-1_per_GPa": null, "kinetic_energy_and_motion": "Fe 58%, Nb 36%"}, {"frequency_cm-1": 172, "symmetry": "B1u", "allowed_in": "infrared", "gruneisen_parameter": null, "slope_cm-1_per_GPa": null, "kinetic_energy_and_motion": "Fe 46%, O 35%, Nb 19%"}, {"frequency_cm-1": 173, "symmetry": "B1g", "allowed_in": "Raman", "gruneisen_parameter": null, "slope_cm-1_per_GPa": null, "kinetic_energy_and_motion": "O 56%, Nb 30%"}, {"frequency_cm-1": 185, "symmetry": "B3g", "allowed_in": "Raman", "gruneisen_parameter": null, "slope_cm-1_per_GPa": null, "kinetic_energy_and_motion": "Fe 54%, O 34%"}, {"frequency_cm-1": 189, "symmetry": "B1g", "allowed_in": "Raman", "gruneisen_parameter": null, "slope_cm-1_per_GPa": null, "kinetic_energy_and_motion": "Nb 41%, Fe 39%, O 20%"}, {"frequency_cm-1": 191, "symmetry": "B2u", "allowed_in": "infrared", "gruneisen_parameter": null, "slope_cm-1_per_GPa": null, "kinetic_energy_and_motion": "O 49%, Fe 29%, Nb 22%"}, {"frequency_cm-1": 193, "symmetry": "B3u", "allowed_in": "infrared", "gruneisen_parameter": null, "slope_cm-1_per_GPa": null, "kinetic_energy_and_motion": "O 49%, Fe 48%"}, {"frequency_cm-1": 196, "symmetry": "B2g", "allowed_in": "Raman", "gruneisen_parameter": null, "slope_cm-1_per_GPa": null, "kinetic_energy_and_motion": "Nb 48%, Fe 32%, O 21%"}, {"frequency_cm-1": 199, "symmetry": "Au", "allowed_in": "neither Raman nor infrared", "gruneisen_parameter": null, "slope_cm-1_per_GPa": null, "kinetic_energy_and_motion": "Nb 59%, Fe 26%"}, {"frequency_cm-1": 204, "symmetry": "Au", "allowed_in": "neither Raman nor infrared", "gruneisen_parameter": null, "slope_cm-1_per_GPa": null, "kinetic_energy_and_motion": "Nb 59%, O 29%"}, {"frequency_cm-1": 212, "symmetry": "B3g", "allowed_in": "Raman", "gruneisen_parameter": null, "slope_cm-1_per_GPa": null, "kinetic_energy_and_motion": "O 67%, Nb 21%"}, {"frequency_cm-1": 213, "symmetry": "B1u", "allowed_in": "infrared", "gruneisen_parameter": null, "slope_cm-1_per_GPa": null, "kinetic_energy_and_motion": "O 66%, Fe 20%"}, {"frequency_cm-1": 215, "symmetry": "Ag", "allowed_in": "Raman", "gruneisen_parameter": null, "slope_cm-1_per_GPa": null, "kinetic_energy_and_motion": "O 48%, Nb 28%, Fe 25%"}, {"frequency_cm-1": 219, "symmetry": "Ag", "allowed_in": "Raman", "gruneisen_parameter": null, "slope_cm-1_per_GPa": null, "kinetic_energy_and_motion": "O 68%, Nb 31%"}, {"frequency_cm-1": 223, "symmetry": "B3u", "allowed_in": "infrared", "gruneisen_parameter": null, "slope_cm-1_per_GPa": null, "kinetic_energy_and_motion": "Nb 52%, Fe 32%, O 16%"}, {"frequency_cm-1": 225, "symmetry": "B2u", "allowed_in": "infrared", "gruneisen_parameter": null, "slope_cm-1_per_GPa": null, "kinetic_energy_and_motion": "O 55%, Nb 23%, Fe 23%"}, {"frequency_cm-1": 229, "symmetry": "B3g", "allowed_in": "Raman", "gruneisen_parameter": null, "slope_cm-1_per_GPa": null, "kinetic_energy_and_motion": "O 56%, Nb 23%, Fe 21%"}, {"frequency_cm-1": 231, "symmetry": "B1u", "allowed_in": "infrared", "gruneisen_parameter": null, "slope_cm-1_per_GPa": null, "kinetic_energy_and_motion": "Nb 41%, Fe 30%, O 29%"}, {"frequency_cm-1": 231, "symmetry": "B3u", "allowed_in": "infrared", "gruneisen_parameter": null, "slope_cm-1_per_GPa": null, "kinetic_energy_and_motion": "O 68%, Nb 20%"}, {"frequency_cm-1": 236, "symmetry": "B1g", "allowed_in": "Raman", "gruneisen_parameter": null, "slope_cm-1_per_GPa": null, "kinetic_energy_and_motion": "Nb 69%, O 22%"}, {"frequency_cm-1": 237, "symmetry": "Au", "allowed_in": "neither Raman nor infrared", "gruneisen_parameter": null, "slope_cm-1_per_GPa": null, "kinetic_energy_and_motion": "Nb 72%, Fe 22%"}, {"frequency_cm-1": 242, "symmetry": "B1u", "allowed_in": "infrared", "gruneisen_parameter": null, "slope_cm-1_per_GPa": null, "kinetic_energy_and_motion": "O 56%, Nb 36%"}, {"frequency_cm-1": 242, "symmetry": "B3u", "allowed_in": "infrared", "gruneisen_parameter": null, "slope_cm-1_per_GPa": null, "kinetic_energy_and_motion": "Nb 62%, O 28%"}, {"frequency_cm-1": 242, "symmetry": "Ag", "allowed_in": "Raman", "gruneisen_parameter": null, "slope_cm-1_per_GPa": null, "kinetic_energy_and_motion": "O 46%, Nb 35%, Fe 19%"}, {"frequency_cm-1": 251, "symmetry": "B2g", "allowed_in": "Raman", "gruneisen_parameter": null, "slope_cm-1_per_GPa": null, "kinetic_energy_and_motion": "Nb 58%, Fe 23%, O 19%"}, {"frequency_cm-1": 251, "symmetry": "B2u", "allowed_in": "infrared", "gruneisen_parameter": null, "slope_cm-1_per_GPa": null, "kinetic_energy_and_motion": "O 52%, Nb 41%"}, {"frequency_cm-1": 259, "symmetry": "B2g", "allowed_in": "Raman", "gruneisen_parameter": null, "slope_cm-1_per_GPa": null, "kinetic_energy_and_motion": "O 86%"}, {"frequency_cm-1": 264, "symmetry": "B1g", "allowed_in": "Raman", "gruneisen_parameter": null, "slope_cm-1_per_GPa": null, "kinetic_energy_and_motion": "O 56%, Fe 25%, Nb 20%"}, {"frequency_cm-1": 270, "symmetry": "B3u", "allowed_in": "infrared", "gruneisen_parameter": null, "slope_cm-1_per_GPa": null, "kinetic_energy_and_motion": "O 47%, Fe 28%, Nb 25%"}, {"frequency_cm-1": 270, "symmetry": "Au", "allowed_in": "neither Raman nor infrared", "gruneisen_parameter": null, "slope_cm-1_per_GPa": null, "kinetic_energy_and_motion": "O 82%, Nb 17%"}, {"frequency_cm-1": 272, "symmetry": "B3g", "allowed_in": "Raman", "gruneisen_parameter": null, "slope_cm-1_per_GPa": null, "kinetic_energy_and_motion": "O 67%, Nb 18%"}, {"frequency_cm-1": 275, "symmetry": "B1g", "allowed_in": "Raman", "gruneisen_parameter": null, "slope_cm-1_per_GPa": null, "kinetic_energy_and_motion": "O 48%, Nb 31%, Fe 21%"}, {"frequency_cm-1": 279, "symmetry": "B1u", "allowed_in": "infrared", "gruneisen_parameter": null, "slope_cm-1_per_GPa": null, "kinetic_energy_and_motion": "O 77%"}, {"frequency_cm-1": 280, "symmetry": "Ag", "allowed_in": "Raman", "gruneisen_parameter": null, "slope_cm-1_per_GPa": null, "kinetic_energy_and_motion": "O 76%, Nb 21%"}, {"frequency_cm-1": 281, "symmetry": "B2u", "allowed_in": "infrared", "gruneisen_parameter": null, "slope_cm-1_per_GPa": null, "kinetic_energy_and_motion": "O 94%"}, {"frequency_cm-1": 289, "symmetry": "B2g", "allowed_in": "Raman", "gruneisen_parameter": null, "slope_cm-1_per_GPa": null, "kinetic_energy_and_motion": "O 90%"}, {"frequency_cm-1": 299, "symmetry": "Ag", "allowed_in": "Raman", "gruneisen_parameter": null, "slope_cm-1_per_GPa": null, "kinetic_energy_and_motion": "O 78%, Nb 18%"}, {"frequency_cm-1": 302, "symmetry": "Au", "allowed_in": "neither Raman nor infrared", "gruneisen_parameter": null, "slope_cm-1_per_GPa": null, "kinetic_energy_and_motion": "O 93%"}, {"frequency_cm-1": 303, "symmetry": "B2g", "allowed_in": "Raman", "gruneisen_parameter": null, "slope_cm-1_per_GPa": null, "kinetic_energy_and_motion": "O 86%"}, {"frequency_cm-1": 307, "symmetry": "B1g", "allowed_in": "Raman", "gruneisen_parameter": null, "slope_cm-1_per_GPa": null, "kinetic_energy_and_motion": "O 90%"}, {"frequency_cm-1": 316, "symmetry": "B1u", "allowed_in": "infrared", "gruneisen_parameter": null, "slope_cm-1_per_GPa": null, "kinetic_energy_and_motion": "O 81%, Fe 16%"}, {"frequency_cm-1": 324, "symmetry": "Ag", "allowed_in": "Raman", "gruneisen_parameter": null, "slope_cm-1_per_GPa": null, "kinetic_energy_and_motion": "O 94%"}, {"frequency_cm-1": 331, "symmetry": "B3g", "allowed_in": "Raman", "gruneisen_parameter": null, "slope_cm-1_per_GPa": null, "kinetic_energy_and_motion": "O 70%, Nb 18%"}, {"frequency_cm-1": 331, "symmetry": "Au", "allowed_in": "neither Raman nor infrared", "gruneisen_parameter": null, "slope_cm-1_per_GPa": null, "kinetic_energy_and_motion": "O 90%"}, {"frequency_cm-1": 342, "symmetry": "B1u", "allowed_in": "infrared", "gruneisen_parameter": null, "slope_cm-1_per_GPa": null, "kinetic_energy_and_motion": "O 58%, Nb 28%"}, {"frequency_cm-1": 345, "symmetry": "B2u", "allowed_in": "infrared", "gruneisen_parameter": null, "slope_cm-1_per_GPa": null, "kinetic_energy_and_motion": "O 69%, Nb 30%"}, {"frequency_cm-1": 349, "symmetry": "B3g", "allowed_in": "Raman", "gruneisen_parameter": null, "slope_cm-1_per_GPa": null, "kinetic_energy_and_motion": "O 77%, Nb 22%"}, {"frequency_cm-1": 357, "symmetry": "B3u", "allowed_in": "infrared", "gruneisen_parameter": null, "slope_cm-1_per_GPa": null, "kinetic_energy_and_motion": "O 92%"}, {"frequency_cm-1": 359, "symmetry": "B1g", "allowed_in": "Raman", "gruneisen_parameter": null, "slope_cm-1_per_GPa": null, "kinetic_energy_and_motion": "O 79%, Nb 16%"}, {"frequency_cm-1": 383, "symmetry": "B3u", "allowed_in": "infrared", "gruneisen_parameter": null, "slope_cm-1_per_GPa": null, "kinetic_energy_and_motion": "O 93%"}, {"frequency_cm-1": 388, "symmetry": "B2g", "allowed_in": "Raman", "gruneisen_parameter": null, "slope_cm-1_per_GPa": null, "kinetic_energy_and_motion": "O 98%"}, {"frequency_cm-1": 388, "symmetry": "B3g", "allowed_in": "Raman", "gruneisen_parameter": null, "slope_cm-1_per_GPa": null, "kinetic_energy_and_motion": "O 71%, Nb 26%; stretches Nb–O"}, {"frequency_cm-1": 395, "symmetry": "Au", "allowed_in": "neither Raman nor infrared", "gruneisen_parameter": null, "slope_cm-1_per_GPa": null, "kinetic_energy_and_motion": "O 93%"}, {"frequency_cm-1": 398, "symmetry": "B2u", "allowed_in": "infrared", "gruneisen_parameter": null, "slope_cm-1_per_GPa": null, "kinetic_energy_and_motion": "O 97%"}, {"frequency_cm-1": 404, "symmetry": "Ag", "allowed_in": "Raman", "gruneisen_parameter": null, "slope_cm-1_per_GPa": null, "kinetic_energy_and_motion": "O 81%, Nb 18%"}, {"frequency_cm-1": 408, "symmetry": "B1u", "allowed_in": "infrared", "gruneisen_parameter": null, "slope_cm-1_per_GPa": null, "kinetic_energy_and_motion": "O 86%"}, {"frequency_cm-1": 420, "symmetry": "B1g", "allowed_in": "Raman", "gruneisen_parameter": null, "slope_cm-1_per_GPa": null, "kinetic_energy_and_motion": "O 97%; stretches Nb–O"}, {"frequency_cm-1": 436, "symmetry": "Au", "allowed_in": "neither Raman nor infrared", "gruneisen_parameter": null, "slope_cm-1_per_GPa": null, "kinetic_energy_and_motion": "O 99%"}, {"frequency_cm-1": 436, "symmetry": "B1g", "allowed_in": "Raman", "gruneisen_parameter": null, "slope_cm-1_per_GPa": null, "kinetic_energy_and_motion": "O 98%"}, {"frequency_cm-1": 438, "symmetry": "B2u", "allowed_in": "infrared", "gruneisen_parameter": null, "slope_cm-1_per_GPa": null, "kinetic_energy_and_motion": "O 75%, Nb 25%; stretches Nb–O"}, {"frequency_cm-1": 441, "symmetry": "B3g", "allowed_in": "Raman", "gruneisen_parameter": null, "slope_cm-1_per_GPa": null, "kinetic_energy_and_motion": "O 98%"}, {"frequency_cm-1": 445, "symmetry": "B2u", "allowed_in": "infrared", "gruneisen_parameter": null, "slope_cm-1_per_GPa": null, "kinetic_energy_and_motion": "O 99%; stretches Nb–O"}, {"frequency_cm-1": 458, "symmetry": "B2g", "allowed_in": "Raman", "gruneisen_parameter": null, "slope_cm-1_per_GPa": null, "kinetic_energy_and_motion": "O 91%; stretches Nb–O"}, {"frequency_cm-1": 459, "symmetry": "B3u", "allowed_in": "infrared", "gruneisen_parameter": null, "slope_cm-1_per_GPa": null, "kinetic_energy_and_motion": "O 91%; stretches Nb–O"}, {"frequency_cm-1": 482, "symmetry": "Ag", "allowed_in": "Raman", "gruneisen_parameter": null, "slope_cm-1_per_GPa": null, "kinetic_energy_and_motion": "O 98%; stretches Nb–O"}, {"frequency_cm-1": 487, "symmetry": "B2g", "allowed_in": "Raman", "gruneisen_parameter": null, "slope_cm-1_per_GPa": null, "kinetic_energy_and_motion": "O 97%; stretches Nb–O"}, {"frequency_cm-1": 507, "symmetry": "B1u", "allowed_in": "infrared", "gruneisen_parameter": null, "slope_cm-1_per_GPa": null, "kinetic_energy_and_motion": "O 98%; stretches Nb–O"}, {"frequency_cm-1": 515, "symmetry": "B3u", "allowed_in": "infrared", "gruneisen_parameter": null, "slope_cm-1_per_GPa": null, "kinetic_energy_and_motion": "O 96%; stretches Nb–O"}, {"frequency_cm-1": 517, "symmetry": "Ag", "allowed_in": "Raman", "gruneisen_parameter": null, "slope_cm-1_per_GPa": null, "kinetic_energy_and_motion": "O 96%; stretches Nb–O"}, {"frequency_cm-1": 524, "symmetry": "Au", "allowed_in": "neither Raman nor infrared", "gruneisen_parameter": null, "slope_cm-1_per_GPa": null, "kinetic_energy_and_motion": "O 94%; stretches Nb–O"}, {"frequency_cm-1": 545, "symmetry": "B1u", "allowed_in": "infrared", "gruneisen_parameter": null, "slope_cm-1_per_GPa": null, "kinetic_energy_and_motion": "O 96%; stretches Nb–O"}, {"frequency_cm-1": 556, "symmetry": "B3g", "allowed_in": "Raman", "gruneisen_parameter": null, "slope_cm-1_per_GPa": null, "kinetic_energy_and_motion": "O 98%; stretches Nb–O"}, {"frequency_cm-1": 560, "symmetry": "B1g", "allowed_in": "Raman", "gruneisen_parameter": null, "slope_cm-1_per_GPa": null, "kinetic_energy_and_motion": "O 94%; stretches Nb–O"}, {"frequency_cm-1": 565, "symmetry": "Au", "allowed_in": "neither Raman nor infrared", "gruneisen_parameter": null, "slope_cm-1_per_GPa": null, "kinetic_energy_and_motion": "O 94%; stretches Nb–O"}, {"frequency_cm-1": 612, "symmetry": "B2u", "allowed_in": "infrared", "gruneisen_parameter": null, "slope_cm-1_per_GPa": null, "kinetic_energy_and_motion": "O 97%; stretches Nb–O"}, {"frequency_cm-1": 617, "symmetry": "B2g", "allowed_in": "Raman", "gruneisen_parameter": null, "slope_cm-1_per_GPa": null, "kinetic_energy_and_motion": "O 86%; stretches Nb–O"}, {"frequency_cm-1": 634, "symmetry": "Ag", "allowed_in": "Raman", "gruneisen_parameter": null, "slope_cm-1_per_GPa": null, "kinetic_energy_and_motion": "O 86%; stretches Nb–O"}, {"frequency_cm-1": 635, "symmetry": "B3u", "allowed_in": "infrared", "gruneisen_parameter": null, "slope_cm-1_per_GPa": null, "kinetic_energy_and_motion": "O 79%, Nb 21%; stretches Nb–O"}, {"frequency_cm-1": 664, "symmetry": "B1g", "allowed_in": "Raman", "gruneisen_parameter": null, "slope_cm-1_per_GPa": null, "kinetic_energy_and_motion": "O 90%; stretches Nb–O"}, {"frequency_cm-1": 667, "symmetry": "Au", "allowed_in": "neither Raman nor infrared", "gruneisen_parameter": null, "slope_cm-1_per_GPa": null, "kinetic_energy_and_motion": "O 88%; stretches Nb–O"}, {"frequency_cm-1": 694, "symmetry": "B3g", "allowed_in": "Raman", "gruneisen_parameter": null, "slope_cm-1_per_GPa": null, "kinetic_energy_and_motion": "O 85%, Nb 15%; stretches Nb–O"}, {"frequency_cm-1": 701, "symmetry": "B2u", "allowed_in": "infrared", "gruneisen_parameter": null, "slope_cm-1_per_GPa": null, "kinetic_energy_and_motion": "O 84%, Nb 16%; stretches Nb–O"}, {"frequency_cm-1": 795, "symmetry": "Au", "allowed_in": "neither Raman nor infrared", "gruneisen_parameter": null, "slope_cm-1_per_GPa": null, "kinetic_energy_and_motion": "O 95%; stretches Nb–O"}, {"frequency_cm-1": 795, "symmetry": "B1g", "allowed_in": "Raman", "gruneisen_parameter": null, "slope_cm-1_per_GPa": null, "kinetic_energy_and_motion": "O 95%; stretches Nb–O"}, {"frequency_cm-1": 804, "symmetry": "B3u", "allowed_in": "infrared", "gruneisen_parameter": null, "slope_cm-1_per_GPa": null, "kinetic_energy_and_motion": "O 97%; stretches Nb–O"}, {"frequency_cm-1": 806, "symmetry": "B2u", "allowed_in": "infrared", "gruneisen_parameter": null, "slope_cm-1_per_GPa": null, "kinetic_energy_and_motion": "O 96%; stretches Nb–O"}, {"frequency_cm-1": 809, "symmetry": "B1u", "allowed_in": "infrared", "gruneisen_parameter": null, "slope_cm-1_per_GPa": null, "kinetic_energy_and_motion": "O 85%; stretches Nb–O"}, {"frequency_cm-1": 810, "symmetry": "B3g", "allowed_in": "Raman", "gruneisen_parameter": null, "slope_cm-1_per_GPa": null, "kinetic_energy_and_motion": "O 97%; stretches Nb–O"}, {"frequency_cm-1": 820, "symmetry": "B2g", "allowed_in": "Raman", "gruneisen_parameter": null, "slope_cm-1_per_GPa": null, "kinetic_energy_and_motion": "O 91%; stretches Nb–O"}, {"frequency_cm-1": 869, "symmetry": "Ag", "allowed_in": "Raman", "gruneisen_parameter": null, "slope_cm-1_per_GPa": null, "kinetic_energy_and_motion": "O 87%; stretches Nb–O"}, {"frequency_cm-1": 872, "symmetry": "B2g", "allowed_in": "Raman", "gruneisen_parameter": null, "slope_cm-1_per_GPa": null, "kinetic_energy_and_motion": "O 86%; stretches Nb–O"}], "bulk_modulus_GPa": 157, "percent_change_of_axes_for_1_percent_of_volume": {"a": 0.29, "b": 0.41, "c": 0.3}}, "structure": {"cell": {"a": 14.284, "b": 5.765, "c": 5.051}, "sites": [["Fe", "4c", 0, 0.168, 0.25], ["Nb", "8d", 0.1607, 0.3171, 0.7453], ["O", "8d", 0.0807, 0.1155, 0.8985], ["O", "8d", 0.0966, 0.3987, 0.4234], ["O", "8d", 0.2444, 0.3736, 0.0724]], "relaxed_in": "r²SCAN+U (U = 2.5 eV on Fe)", "starting_structure": "a measured one from the Crystallography Open Database"}, "ground_state": {"method": "r²SCAN+U", "program": "dft", "energy_above_hull_meV_per_atom": 0, "magnetic_order": "antiferromagnetic", "kind_of_order_is_decided_in_this_method": false}, "notes_on_the_results": {"notes": ["In frozen waves, with the same functional and other k-points, the mode nearest to the one at 92i cm⁻¹ lies at 106i, so that frequency is doubtful.", "An imaginary frequency means that in r²SCAN+U the crystal would distort along that vibration. Moving the atoms along the vibration at 763i cm⁻¹ would lower the space group to Pna2_1.", "No shift counts as a value, since the structure is unstable as calculated.", "Its harmonic spectrum, by frozen waves, has a mode of 739i cm⁻¹ at Γ, so the crystal may distort at 0 K, and all of this is for the undistorted structure. With a Hubbard U, so large an imaginary mode, beside unusually noisy force constants, probably means that the electrons' calculated state is itself unstable, or nearly so, to an order of charges or orbitals that its cell or symmetry leaves out. It then doesn't show that the real crystal distorts. The numbers here are for that same state, and may be far off.", "The remaining notes are on the crystal's structure and ground state.", "The magnetic order is undecided, since the lowest states are too close to rank with confidence.", "The gap depends on the order: in r²SCAN+U and on the same k-points, another state, with a net moment of 4.0 μB per formula unit, has a gap that is 0.11 eV narrower."]}, "run_times": {"this_property": ["r²SCAN+U relaxation in a fixed cell, 6 runs (36 atoms, 100 k-points, spin-polarised): from 66 s (2 steps) to 2.4 min (5 steps) on 16 vCPUs (AMD EPYC), summing to 11 min.", "r²SCAN+U finite-difference Γ-point phonons with their ground state, 3 runs (36 atoms, 40 k-points, spin-polarised): 80 min to 4.3 h each on 16 vCPUs, summing to 7.5 h.", "Together these used 122 vCPU-hours."]}}